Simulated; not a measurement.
{"formula": "SrGa2SiO6", "space_group": "C2/c", "property": "refractive index and optical absorption", "method": {"name": "r²SCAN by independent particles, moved to HSE06's gap, without excitons, local fields, phonons or spin–orbit coupling", "program": "dft", "known_error": "In our tests on 54 crystals with direct gaps over 1.2 eV, it missed the refractive index measured below the gap by 3% on average, while Abbe numbers were about a quarter too high, and absorption near the edge was often only half the measured."}, "notes": ["The remaining notes are on the crystal's structure and ground state.", "The gap in r²SCAN is typically 20 to 30% too narrow, by our tests."], "values": {"refractive_index_at_long_wavelengths": 1.68, "electronic_permittivity": 2.82, "refractive_index_at_589_nm": 1.7, "refractive_index_at_589_nm_by_polarisation": {"perpendicular to the bc plane": 1.67, "along b": 1.68, "along c": 1.75}, "birefringence_at_long_wavelengths": 0.075, "birefringence_at_589_nm": 0.078, "abbe_number": 52, "onset_of_direct_absorption_at_1_per_μm_eV": 5.16, "onset_above_band_gap_eV": 0.33, "onset_of_direct_absorption_at_10_per_μm_eV": 6.18, "direct_absorption_at_589_nm_per_μm": 0, "efficiency_of_an_ideal_solar_cell_0.5_μm_thick_by_direct_absorption_percent": 0.0}, "structure": {"cell": {"a": 10.844, "b": 9.171, "c": 6.293, "beta": 119.79}, "sites": [["Sr", "4e", 0, 0.1854, 0.25], ["Ga", "8f", 0.2015, 0.4411, 0.1553], ["Si", "4e", 0, 0.8126, 0.25], ["O", "8f", 0.0969, 0.2784, 0.9961], ["O", "8f", 0.1022, 0.0854, 0.691], ["O", "8f", 0.1717, 0.4245, 0.4202]], "relaxed_in": "r²SCAN", "starting_structure": "a calculated one from the Alexandria database"}, "ground_state": {"method": "r²SCAN", "program": "dft", "energy_above_hull_meV_per_atom": 60, "magnetic_order": "none"}, "notes_on_the_results": {"notes": ["Every transition is moved up by 1.19 eV, which makes the least direct gap 5.02 eV, as in HSE06. The band gap in HSE06 is 4.83 eV, and without phonons nothing is absorbed between the two.", "The transition across r²SCAN's least direct gap, at Γ, is allowed: its Kane energy 2|p|²/m is 1.01 eV, as a mean over polarisations. That is summed over the 2 transitions within about 0.03 eV of the lowest.", "Some polarisation reaches 1 per μm at 5.05 eV, and at 5.68 eV all of them do, a spread of 0.63 eV. The first polarisation lies nearly perpendicular to the bc plane and the last at 4° from c, 85° apart.", "Up to 12 eV, the mean ε₂, smoothed, has peaks of 1.4 at 7.6 eV and 3.2 at 10.1 eV.", "The onsets share the error of HSE06's gap. In our tests on crystals other than halides to which it gave 4 to 6 eV, HSE06 missed 14 measured band gaps by 0.4 eV on average, nearly always too narrow, and 28 edges of absorption by as much, either way."]}, "run_times": {"this_property": ["HSE06 single point with band energies (20 atoms, 3×3×3 k-mesh, bands at 5 k-points): 26 s on 16 vCPUs (AMD EPYC).", "r²SCAN single point with independent-particle optics, 2 runs (20 atoms, 75 k-points): 23 s (1 k-point for the optics, 45 empty bands) and 6.8 min (69 empty bands) on 4 vCPUs (AMD EPYC).", "Together these used 36 vCPU-minutes."]}}